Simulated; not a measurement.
{"formula": "BaHgBr4", "space_group": "I4_1/a", "property": "relaxed structure and formation energy", "method": {"name": "r²SCAN+rVV10", "program": "dft"}, "notes": ["A learned potential took the relaxation's first steps, and DFT finished it. No distortion of lower symmetry was looked for, except any that an order of spins or orbitals brings, so the crystal may be unstable against one.", "The values with spin–orbit coupling rest on a further run, with no atom moved. All the others leave it out.", "The hull is built from a list of measured and predicted phases of these elements, in the same method. Most of those were relaxed by a learned potential and then loosely by DFT, which in a few left the potential's cell as it was.", "The formation energy is relative to bcc Ba, solid Hg and solid Br₂.", "Our list of phases has no other structure of this formula, so none was compared.", "The gap of a halide in r²SCAN+rVV10 is typically 25 to 35% too narrow, by our tests.", "With spin–orbit coupling a gap in r²SCAN+rVV10 is usually too narrow, so it needn't be nearer the real one than the gap without."], "values": {"formation_energy_eV_per_atom": -1.515, "energy_above_hull_meV_per_atom": 34, "cohesive_energy_eV_per_atom": 3.0, "band_gap_eV": 2.76, "gap_is_direct": true, "least_direct_gap_eV": 2.76, "density_g_per_cm3": 5.28, "volume_Å3_per_atom": 34.47, "magnetic_order": "none", "formation_energy_with_spin_orbit_eV_per_atom": -1.512, "band_gap_with_spin_orbit_eV": 2.63, "least_direct_gap_with_spin_orbit_eV": 2.63, "dimensions_of_bonding": 3, "is_polar": false, "nearest_neighbours_Å": {"Hg–Br": 2.65, "Ba–Br": 3.26}, "neighbours": {"Ba": "8 Br (4 at 3.26 and 4 at 3.33 Å) [BaBr₈ triangular dodecahedron]", "Hg": "4 Br at 2.65 Å [HgBr₄ tetrahedron, angles 106 to 116°]", "Br": "1 Hg at 2.65 Å and 2 Ba at 3.26 and 3.33 Å"}, "lowest_mixture_of_other_formulas": [{"formula": "BaBr2", "space_group": "Pnma", "share_of_atoms": 0.5, "formation_energy_eV_per_atom": -2.556, "structure_is_from": "the Materials Project"}, {"formula": "HgBr2", "space_group": "Cmc2_1", "share_of_atoms": 0.5, "formation_energy_eV_per_atom": -0.542, "structure_is_from": "the Materials Project"}], "energy_above_that_mixture_meV_per_atom": 34}, "structure": {"origin_choice": 2, "cell": {"a": 7.253, "c": 15.722}, "sites": [["Ba", "4a", 0, 0.25, 0.125], ["Hg", "4b", 0, 0.25, 0.625], ["Br", "16f", 0.1732, 0.0079, 0.2862]], "relaxed_in": "r²SCAN+rVV10", "before_relaxation": {"source": "a calculated one from the Alexandria database", "space_group": "I4_1/a", "origin_choice": 2, "cell": {"a": 7.38, "c": 16.261}, "sites": [["Ba", "4a", 0, 0.25, 0.125], ["Hg", "4b", 0, 0.25, 0.625], ["Br", "16f", 0.1657, 0.015, 0.2893]]}}, "notes_on_the_results": {"notes": ["Through its 8 Br, Ba shares edges with 4 Ba, and corners with 8 Hg. Through its 4 Br, Hg shares corners with 8 Ba.", "No moments survive from a start with parallel spins.", "The band gap is direct, at Γ."], "on_the_method": {"known_error": "On compounds with a large volume per atom in our tests, it missed measured formation enthalpies by 0.06 eV per atom and volumes by 1.7% on average. Its competing phases and elements may have used any of our builds. Put on one zero, their energies agreed within 0.13 meV per atom in nine of ten, but about one magnetic run in fifty ended in another state."}}, "run_times": {"relaxation_and_ground_state": ["The learned potential PET-MAD, first guess at the structure, which DFT may not use (12 atoms): 14 s on 4 vCPUs (AMD EPYC).", "r²SCAN+rVV10 single point, 3 runs (12 atoms): from 12 s (16 k-points) to 25 s (32 k-points, spin-polarised) on 4 vCPUs (Intel Xeon), summing to 53 s.", "r²SCAN+rVV10 relaxation (12 atoms, 32 k-points, 6 steps): 11 s on 16 vCPUs (Intel Xeon).", "r²SCAN+rVV10 single point with band energies (12 atoms, 32 k-points, bands at 24 k-points): 6 s on 16 vCPUs (AMD EPYC).", "r²SCAN+rVV10 single point with band energies (12 atoms, 32 k-points, bands at 3 k-points): 11 s on 4 vCPUs (Intel Xeon).", "r²SCAN+rVV10+SOC single point with band energies, 2 runs (12 atoms, 16 k-points): 12 s (bands at 8 k-points) and 25 s (with a search for the band edges over many further k-points) on 16 vCPUs (Intel Xeon).", "Together these used 20 vCPU-minutes."]}}